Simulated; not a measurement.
{"formula": "HgF2", "space_group": "Fm-3m", "property": "refractive index and optical absorption", "method": {"name": "r²SCAN with spin–orbit coupling, by independent particles, with the shift that would give HSE06's gap without the coupling, and without excitons, local fields or phonons", "program": "dft", "known_error": "In our tests it missed 15 measured gaps of compounds of Tl, Pb or Bi by 0.4 eV on average, mostly too low, and eight refractive indices were 4% too high."}, "notes": ["Each transition is smeared by 0.1 eV, which limits how well an onset is placed.", "The onsets share the error of HSE06's gap. In our tests on 150 semiconductors to which it gave 1 to 4 eV, HSE06 missed the measured gap by 0.3 eV on average, and was up to about 1 eV too narrow in ionic ones.", "The remaining notes are on the crystal's structure and ground state.", "The gap of a halide in r²SCAN is typically 25 to 35% too narrow, by our tests.", "With spin–orbit coupling a gap in r²SCAN is usually too narrow, so it needn't be nearer the real one than the gap without."], "caution": "Some of these results are doubtful; see the notes after them.", "values": {"refractive_index_at_long_wavelengths": 1.78, "electronic_permittivity": 3.16, "refractive_index_at_589_nm": 1.82, "abbe_number": null, "onset_of_direct_absorption_at_1_per_μm_eV": 3.33, "onset_above_band_gap_eV": 0.86, "onset_of_direct_absorption_at_10_per_μm_eV": 4.55, "direct_absorption_at_589_nm_per_μm": 0, "efficiency_of_an_ideal_solar_cell_0.5_μm_thick_by_direct_absorption_percent": 3.3}, "structure": {"cell": {"a": 5.547}, "sites": [["Hg", "4a", 0, 0, 0], ["F", "8c", 0.25, 0.25, 0.25]], "relaxed_in": "r²SCAN", "starting_structure": "a measured one from the Crystallography Open Database"}, "ground_state": {"method": "r²SCAN", "program": "dft", "energy_above_hull_meV_per_atom": 0, "magnetic_order": "none"}, "notes_on_the_results": {"notes": ["Every transition is moved up by 1.40 eV, which without the coupling would make the least direct gap 2.90 eV, as in HSE06. The coupling narrows r²SCAN's least direct gap by 0.43 eV, to 1.07 eV, which the shift makes 2.47 eV. It narrows r²SCAN's band gap by 0.43 eV, and the same change turns the 2.90 eV in HSE06 into 2.47 eV.", "Direct absorption that is under 1 per μm, but can still matter in a thick piece, begins at the least direct gap of 2.47 eV.", "The index rises by 0.0356 from 656 to 486 nm, for an Abbe number of 22.9, which doesn't count, since the crystal absorbs at or near those wavelengths.", "Sunlight (AM1.5G) offers 6.5 mA/cm² above the band gap of 2.47 eV, of which a film 500 nm thick on a mirror, with no reflection at its front, absorbs 1.7. With only the radiative loss of a perfect absorber with that gap, a film's efficiency would be 3.3%. That is as uncertain as the absorption near the edge.", "Without the coupling, by the same functional and shift, absorption would reach 1 per μm at 3.47 eV, which is 0.57 eV above its band gap of 2.90 eV; the index at 589 nm would be 1.81; the Abbe number would be 26.2; a film's efficiency would be 2.1%.", "The shift exceeds the unshifted direct gap with the coupling, so the strength of the absorption near the edge is uncertain."]}, "run_times": {"this_property": ["r²SCAN single point, 2 runs (3 atoms): 4 s (6×6×6 k-mesh) and 5 s (1,024 k-points) on 4 vCPUs (AMD EPYC).", "HSE06 single point with band energies (3 atoms, 7×7×7 k-mesh, bands at 4 k-points): 11 s on 16 vCPUs (AMD EPYC).", "r²SCAN+SOC single point with band energies (3 atoms, 6×6×6 k-mesh, with a search for the band edges over many further k-points): 6 s on 4 vCPUs (AMD EPYC).", "r²SCAN+SOC single point with independent-particle optics (3 atoms, 7×7×7 k-mesh, 42×42×42 k-mesh for the optics, 20 empty bands): 2.3 min on 16 vCPUs (AMD EPYC).", "r²SCAN single point with independent-particle optics (3 atoms, 7×7×7 k-mesh, 42×42×42 k-mesh for the optics, 10 empty bands): 13 s on 16 vCPUs (AMD EPYC).", "r²SCAN single point with independent-particle optics (3 atoms, 7×7×7 k-mesh, 10 empty bands): 5 s on 4 vCPUs (AMD EPYC).", "Together these used 44 vCPU-minutes."]}}